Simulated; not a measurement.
{"formula": "Sc2Zn3Sn3", "space_group": "Pmmm", "property": "electric field gradients and quadrupole couplings", "method": {"name": "r²SCAN", "program": "dft", "known_error": "In our tests on 74 crystals, 83 quadrupole couplings of various elements lay typically 10% from the measured ones, and within 25% four times in five, though small ones can be far off."}, "notes": ["The gradients are for atoms at rest. Vzz is the tensor's principal value of largest size. A coupling is the size of eQVzz/h, for the isotope's tabulated quadrupole moment Q (Stone, IAEA, INDC(NDS)-0833, 2021). A site's number counts its element's sites in the structure's order.", "Spin–orbit coupling is left out, which can move the gradients at and beside Sn. In our tests it moved some heavy elements' by next to nothing, and Bi's in Bi₂Se₃ by over half.", "The remaining notes are on the crystal's structure and ground state.", "r²SCAN puts grey tin, the reference for Sn, about 0.1 eV per atom too far below white tin, the metal (against the real difference in Mehl et al., arXiv:2010.07168). So a metal's formation energy can be about 0.1 eV too high for each Sn atom, as our fit to measured intermetallics also finds, with a wide scatter. That changes its energy above the hull only where elemental Sn is a competing phase."], "structure": {"cell": {"a": 4.312, "b": 4.345, "c": 8.407}, "sites": [["Sc", "2q", 0, 0, 0.2484], ["Zn", "1e", 0, 0.5, 0], ["Zn", "2t", 0.5, 0.5, 0.2296], ["Sn", "1b", 0.5, 0, 0], ["Sn", "1d", 0.5, 0, 0.5], ["Sn", "1g", 0, 0.5, 0.5]], "relaxed_in": "r²SCAN", "starting_structure": "a calculated one from the Alexandria database"}, "values": {"sites": {"Sc": {"Vzz_1e21_V_per_m2": -0.25, "asymmetry": 0.66, "Vzz_axis": "along b", "isotope": "45Sc", "quadrupole_coupling_size_MHz": 1.33, "highest_NQR_line_MHz": 0.272}, "Zn1": {"Vzz_1e21_V_per_m2": -3.47, "asymmetry": 0.55, "isotope": "67Zn", "quadrupole_coupling_size_MHz": 10.2, "highest_NQR_line_MHz": 2.91}, "Zn2": {"Vzz_1e21_V_per_m2": 3.02, "asymmetry": 0.28, "isotope": "67Zn", "quadrupole_coupling_size_MHz": 8.92, "highest_NQR_line_MHz": 2.63}, "Sn1": {"Vzz_1e21_V_per_m2": 16.9, "asymmetry": 0.05}, "Sn2": {"Vzz_1e21_V_per_m2": 18.3, "asymmetry": 0.51}, "Sn3": {"Vzz_1e21_V_per_m2": 16.7, "asymmetry": 0.35}}}, "ground_state": {"method": "r²SCAN", "program": "dft", "energy_above_hull_meV_per_atom": 68, "magnetic_order": "none"}, "notes_on_the_results": {"notes": ["At Zn1, Zn2, Sn1, Sn2 and Sn3, a coarser mesh of k-points may change the gradient by up to a quarter, or by 0.04 × 10²¹ V/m² where it is small."]}, "run_times": {"this_property": ["r²SCAN single point with electric field gradients, 2 runs (8 atoms): 11 s (1,210 k-points) and 20 s (2,548 k-points) on 16 vCPUs (AMD EPYC)."]}}